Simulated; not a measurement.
{"material": "amorphous GeTe", "nominal_atomic_percent": {"Ge": 50.0, "Te": 50.0}, "how_its_cells_were_made": "A learned potential (a NEP) cooled 6 melts of about 100 atoms (starting temperature 1200 K) at 0.7 to 2.1 K/ps, under 0.3 GPa, and another, PET-MAD, annealed them. VASP, in r²SCAN+rVV10 without spin, then relaxed each glass's atoms and volume at 0 K. The melts were cooled under a load, which was chosen to bring six trial glasses near their measured densities. So fast a quench leaves more disorder than a real glass has, and the composition may really crystallise or unmix.", "cell": "Number 3 of 6. One cell's values scatter about the glass's.", "atoms_in_the_cell": {"Ge": 50, "Te": 50}, "structure": {"method": "A learned potential's quench, last relaxed in r²SCAN+rVV10 by our DFT code.", "cubic_cell_side_angstrom": 14.369, "positions_angstrom": {"Ge": [[8.45, 14.22, 13.94], [7.28, 8.71, 9.6], [7.37, 12.62, 1.41], [7.42, 4.73, 11.65], [3.91, 9.18, 12.1], [3.06, 3.1, 7.9], [9.97, 6.66, 2.82], [6.24, 7.09, 0.37], [9.15, 3.23, 10.58], [7.17, 3.42, 7.0], [2.25, 11.93, 14.16], [3.11, 14.0, 5.89], [4.42, 4.0, 13.58], [5.33, 11.61, 2.58], [11.27, 0.62, 11.58], [1.64, 8.6, 10.87], [0.81, 0.03, 8.69], [3.28, 11.5, 5.79], [13.59, 6.78, 0.6], [12.47, 12.9, 12.33], [0.4, 9.14, 6.36], [14.36, 8.92, 8.87], [6.4, 6.03, 4.54], [3.94, 12.01, 9.61], [10.21, 0.64, 7.7], [0.64, 0.24, 5.22], [3.52, 0.76, 12.25], [6.15, 9.06, 5.95], [11.88, 12.5, 5.4], [1.83, 10.26, 4.11], [13.88, 9.03, 12.18], [9.39, 6.42, 7.78], [0.6, 6.58, 6.17], [5.12, 0.95, 5.02], [13.69, 4.44, 3.53], [5.62, 9.17, 1.8], [1.21, 0.12, 11.44], [5.38, 11.29, 11.5], [13.02, 3.5, 9.72], [10.81, 6.94, 5.53], [13.71, 8.85, 2.09], [7.85, 12.14, 8.45], [0.49, 3.35, 13.74], [1.31, 6.05, 10.19], [7.3, 3.26, 1.98], [10.04, 8.75, 13.84], [5.7, 1.33, 11.06], [8.87, 0.79, 4.08], [11.01, 13.23, 1.85], [2.7, 3.56, 3.04]], "Te": [[1.54, 5.83, 14.18], [4.28, 3.44, 5.44], [1.63, 11.75, 10.92], [6.73, 6.38, 7.34], [11.02, 9.12, 2.01], [8.44, 9.73, 7.3], [0.31, 2.13, 2.92], [10.25, 1.26, 1.11], [2.83, 12.51, 2.53], [10.44, 12.11, 13.92], [1.44, 6.08, 3.58], [12.71, 4.99, 5.99], [7.68, 8.33, 3.69], [3.82, 10.0, 7.94], [8.43, 4.23, 4.34], [14.19, 14.36, 13.77], [7.38, 0.64, 6.48], [3.22, 9.37, 0.23], [9.79, 3.71, 8.01], [12.5, 0.87, 9.22], [10.54, 12.4, 8.24], [9.34, 7.11, 10.37], [3.73, 8.32, 3.91], [8.82, 6.31, 0.14], [13.28, 12.62, 2.87], [2.81, 2.02, 0.18], [5.41, 7.03, 12.19], [0.59, 2.32, 7.02], [8.77, 0.59, 10.66], [2.67, 5.86, 7.79], [9.11, 12.36, 3.54], [5.67, 1.07, 2.49], [4.9, 13.08, 13.4], [12.61, 10.33, 10.26], [5.09, 5.01, 1.69], [13.27, 6.51, 9.11], [8.03, 11.08, 10.98], [11.43, 0.9, 5.26], [3.88, 0.04, 8.43], [11.48, 3.28, 12.04], [5.72, 3.69, 9.72], [7.47, 10.28, 0.1], [12.18, 9.19, 5.79], [6.7, 2.47, 13.34], [5.86, 11.76, 5.11], [14.31, 12.37, 6.85], [12.01, 4.85, 1.56], [12.2, 7.07, 12.76], [1.15, 3.29, 10.96], [13.93, 10.53, 14.34]]}}, "density": {"method": "The volume that VASP's r²SCAN+rVV10 gave after the learned potential's quench.", "known_error": "It was about 4% under the measured density in 32 chalcogenide glasses and films.", "g_per_cm3": 5.6}, "thermal_conductivity": {"method": "Calculated by the harmonic theory of Allen and Feldman, in r²SCAN+rVV10 without spin, by our plane-wave PAW DFT code. That relaxed the cell's atoms again at its volume, to 0.003 eV/Å, and found its force constants by perturbation theory, at 300 eV and Γ. They were interpolated to 4×4×4 wavevectors. The long-ranged forces of the Born charges are left out in this cell, where the filled and empty levels at that k-point, which may be a defect's, lie within 0.5 eV, and the levels there are smeared by 0.05 eV. A mode's diffusivity sums its couplings to the others by the heat flux, and we gave that sum's delta function a Gaussian's standard deviation of 0.33 meV, which is four spacings of the lower half of the modes. The modes have Bose–Einstein statistics, and the structure is frozen at every temperature. Anharmonicity, the long free paths of sound waves, any electrons' heat and a film's interfaces are left out.", "known_error": "It usually reads low, and it failed its check on changes. For about 35 chalcogenide glasses and films at room temperature, it gave a median of about 0.75 of the measured value, and 0.6 to 1.15 for eight in ten. Most bulk selenides read about 0.7, as did Ge₂Sb₂Te₅, the best-measured film, while one laboratory's films and two Te-rich glasses mostly read high. It followed the changes among bulk Ge–Ga–Se glasses, but among like tellurides it did worse than assuming none. Other temperatures are unchecked, and many such glasses soften or crystallise below 600 K.", "at_300_k_w_per_m_k": 0.185, "along_x_y_and_z_at_300_k_w_per_m_k": [0.173, 0.194, 0.188], "by_temperature_w_per_m_k": {"100 K": 0.17, "150 K": 0.179, "200 K": 0.182, "250 K": 0.184, "300 K": 0.185, "400 K": 0.186, "500 K": 0.186, "600 K": 0.187}}, "notes_on_the_results": {"remarks": ["1 of the 6 melts showed Bragg peaks at first, and ended amorphous only when cooled again, faster."]}, "run_times": ["r²SCAN+rVV10 relaxation, perturbation theory and Allen–Feldman sums in our DFT code (100 atoms): 1,079 s on 16 vCPUs (AMD EPYC)."]}